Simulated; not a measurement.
{"formula": "CsKPtF6", "space_group": "P-31c", "property": "refractive index and optical absorption", "method": {"name": "r²SCAN with spin–orbit coupling, by independent particles, with the shift that would give HSE06's gap without the coupling, and without excitons, local fields or phonons", "program": "dft", "known_error": "In our tests it missed 15 measured gaps of compounds of Tl, Pb or Bi by 0.4 eV on average, mostly too low, and eight refractive indices were 4% too high."}, "notes": ["Each transition is smeared by 0.1 eV, which limits how well an onset is placed.", "If this gap lies between the filled and the empty d levels of Pt, excitations within that shell can absorb light far below it.", "The onsets share the error of HSE06's gap. We have no test on such crystals, and in our tests on nine compounds of Pd, Pt or Ir without moments, none an oxide, fluoride or chloride, HSE06 missed the measured gap by 0.3 eV on average, either way.", "The remaining notes are on the crystal's structure and ground state.", "In our tests on compounds of Rh, Ir, Pd, Pt or Au with oxygen or a halogen, the gap in r²SCAN was typically 30 to 50% narrower than HSE06's, which may itself be too wide.", "With spin–orbit coupling a gap in r²SCAN is usually too narrow, so it needn't be nearer the real one than the gap without."], "caution": "Some of these results are doubtful; see the notes after them.", "values": {"refractive_index_at_long_wavelengths": 1.46, "electronic_permittivity": 2.14, "refractive_index_at_589_nm": 1.47, "refractive_index_at_589_nm_by_polarisation": {"across c": 1.48, "along c": 1.47}, "birefringence_at_long_wavelengths": 0.008, "birefringence_at_589_nm": 0.008, "abbe_number": 56, "onset_of_direct_absorption_at_1_per_μm_eV": 7.28, "onset_above_band_gap_eV": 2.45, "onset_of_direct_absorption_at_10_per_μm_eV": 7.68, "direct_absorption_at_589_nm_per_μm": 0, "efficiency_of_an_ideal_solar_cell_0.5_μm_thick_by_direct_absorption_percent": 0.0}, "structure": {"cell": {"a": 6.345, "c": 11.461}, "sites": [["Cs", "2b", 0, 0, 0], ["K", "2c", "1/3", "2/3", 0.25], ["Pt", "2d", "2/3", "1/3", 0.25], ["F", "12i", 0.0798, 0.4154, 0.6533]], "relaxed_in": "r²SCAN", "starting_structure": "a calculated one from the Alexandria database"}, "ground_state": {"method": "r²SCAN", "program": "dft", "energy_above_hull_meV_per_atom": 48, "magnetic_order": "none"}, "notes_on_the_results": {"notes": ["Every transition is moved up by 1.70 eV, which without the coupling would make the least direct gap 5.15 eV, as in HSE06. The coupling narrows r²SCAN's least direct gap by 0.32 eV, to 3.13 eV, which the shift makes 4.83 eV. It narrows r²SCAN's band gap by 0.32 eV, and the same change turns the 5.15 eV in HSE06 into 4.83 eV.", "Direct absorption that is under 1 per μm, but can still matter in a thick piece, begins at the least direct gap of 4.83 eV.", "Some polarisation reaches 1 per μm at 5.55 eV, but from 5.61 to 7.27 eV none does, and only at 7.28 eV do they all. By axis, it is first reached at 7.28 eV across c and 5.55 eV along c. In between, the strongest absorption falls back to 0.00 per μm, at 6.16 eV.", "Up to 12 eV, the mean ε₂, smoothed by 0.1 eV, has peaks of 3.6 at 7.9 eV and 6.4 at 8.9 eV.", "Without the coupling, by the same functional and shift, absorption would reach 1 per μm at 5.18 eV, which is 0.03 eV above its band gap of 5.15 eV; the index at 589 nm would be 1.48; the Abbe number would be 54.9; a film's efficiency would be 0.0%.", "A weaker band lies below the main absorption, and the onset at 1 per μm may be either's."]}, "run_times": {"this_property": ["r²SCAN single point (18 atoms, 32 k-points): 12 s on 4 vCPUs (Intel Xeon).", "HSE06 single point with band energies (18 atoms, 18 k-points, bands at 6 k-points): 38 s on 16 vCPUs (Intel Xeon).", "r²SCAN+SOC single point with band energies (18 atoms, 32 k-points, with a search for the band edges over many further k-points): 20 s on 16 vCPUs (Intel Xeon).", "r²SCAN+SOC single point with independent-particle optics (18 atoms, 75 k-points, 2,025-point k-mesh for the optics, 326 bands): 14 min on 16 vCPUs (Intel Xeon).", "r²SCAN single point with independent-particle optics (18 atoms, 75 k-points, 2,025-point k-mesh for the optics, 163 bands): 96 s on 16 vCPUs (Intel Xeon).", "r²SCAN single point with independent-particle optics (18 atoms, 48 k-points, 163 bands, k·p interpolation between the k-points): 71 s on 4 vCPUs (Intel Xeon).", "Together these used 4.6 vCPU-hours."]}}